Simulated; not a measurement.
{"guest": "F", "face": "RhAl(110)", "about": "F on the face and between the atoms under it. That bears on whether it gathers at the face of a growing film of RhAl, or is buried in it. The face was cut from the crystal with a = 2.99 Å, with Al and Rh outermost.", "coverage": "4 F atoms in the cell, or 5.3 on each nm². One goes under the face while the others stay on their sites.", "method": "Plane-wave PAW DFT in VASP 6.6.1, with its usual datasets at 450 eV. rev-vdW-DF2 made the structures, from the proposals of the learned potential PET-MAD. RPBE, BEEF-vdW and r²SCAN+rVV10 are single points on those, with all lengths scaled to each one's own lattice. The face is an ideal one, in a small cell with no other defect, and energies are electronic unless they say otherwise. The slab is Al36Rh36, 10.7 Å thick with its lowest 24 atoms held, in a cell of 0.76 nm² by 24.1 Å. Its k-mesh is 3×3 for structures and 4×4 shifted for energies, which are extrapolated from a Gaussian smearing of 0.2 eV, and have a dipole correction. The slab's runs have no spin, and each state was tested for a magnet from one start in rev-vdW-DF2. Against rev-vdW-DF2's, lengths are +1.1% in RPBE, +0.7% in BEEF-vdW, -0.5% in r²SCAN+rVV10. A depth is measured from the surface that a ball of radius 4 Å traces as it rolls over the film's nuclei. An atom is on the face where that is negative, shallow down to 2.15 Å, and deep from there to 4.3 Å.", "search": "PET-MAD relaxed 64 layers on the lone atom's sites, and DFT 3 of them. The layer is the lowest whose atoms all stay apart and on the face. The atom that goes under is PET-MAD's most weakly bound, among those whose removal moves no other by over 0.9 Å, if there are any. PET-MAD relaxed 480 starts of that atom, on the face and under it, and found 60 minima that leave the other atoms on their sites. DFT relaxed the lowest few of each zone, and also started in up to three shallow holes where PET-MAD has no minimum. A zone's state is the lowest that ended there. Any structure in which whole planes of the film had slid was set aside, even if lower, since these values are for the unfaulted film. PET-MAD then tried 96 bands between near minima, and 48 pushes of the atom. A top is the highest saddle that DFT converged on the lowest route that was found between two states, and was followed down on both sides. A route may begin at any site on the face whose depth is less than −0.8 Å, since moves along the face are taken to be easier. A lower state or route may exist, and a hop this near the face needn't have the bulk's barrier. Last, as a test, each buried state with a film atom over 0.6 Å off its clean site was shaken at random, by about 0.08 Å an atom, and relaxed again. One such shake can miss an unstable state.", "known_errors": ["Our check against measurements, mostly quoted ones, had only lone atoms in pure metals, with no halogen and only two on a lattice site. It added the interstitials' zero-point energies. For the deepest H's energy against the enthalpy of solution in the bulk, in 14 cases (H), rev-vdW-DF2 was off by a mean 0.11 eV (24% of their mean size), and by 21% in the changes between them, which met our mark. The first figure is 42% in RPBE, 52% in BEEF-vdW and 23% in r²SCAN+rVV10. For the face's state against the deepest, beside the enthalpy of segregation, in 15 cases (C, S, Si and H), rev-vdW-DF2 was off by a mean 0.29 eV (23% of their mean size), and by 56% in the changes between them, which missed our mark. The first figure is 25% in RPBE, 25% in BEEF-vdW and 30% in r²SCAN+rVV10. Those on a lattice site were off by 0.70 eV (50%) and 0.75 eV (79%), against measurements that we had marked beforehand as weak.", "For the barriers against measured ones, most of which are of diffusion in the bulk and were set beside the inner hop's, in 15 cases (C, H, N and O), rev-vdW-DF2 was off by a mean 0.24 eV (18% of their mean size), and by 34% in the changes between them, which missed our mark. The first figure is 17% in RPBE, 19% in BEEF-vdW and 19% in r²SCAN+rVV10.", "In random samples, the differences between a case's states and tops moved by a mean 0.01 eV (1% of their mean size) and at most 0.10 eV, in 174 cases, with two more k-points each way in rev-vdW-DF2. Lone atoms' formation energies then moved by a mean 0.01 eV (1% of their mean size) and at most 0.14 eV, in 171 cases. The Bader charges' grid wasn't tested.", "Our DFT code, a second code with its own datasets, differed on the energies between states and tops by a mean 0.02 eV (1% of their mean size) and at most 0.14 eV, in 122 cases, and in r²SCAN+rVV10 by a mean 0.02 eV (1% of their mean size) and at most 0.15 eV, in 122 cases. It didn't repeat the formation energies.", "On lattice sites, a larger slab moved those differences in rev-vdW-DF2 by a mean 0.11 eV (13% of their mean size) and at most 0.53 eV, in 18 cases, and the formation energies by a mean 0.09 eV (5% of their mean size) and at most 0.59 eV, in 20 cases.", "Between the atoms, a larger slab moved those differences in rev-vdW-DF2 by a mean 0.08 eV (4% of their mean size) and at most 0.37 eV, in 9 cases, and the formation energies by a mean 0.05 eV (4% of their mean size) and at most 0.20 eV, in 9 cases.", "With three times the starts, on the same potential, 1 of 119 states and 1 of 15 tops were new or over 0.05 eV lower."], "states": {"on the face": {"mean_formation_energy_eV": {"from": "HF less ½ H2, in the gas", "rev-vdW-DF2": -0.97, "RPBE": -0.7, "BEEF-vdW": -0.98, "r²SCAN+rVV10": -1.05, "range": "0.35 eV, 38% of their mean size", "signs": "agree"}, "in_rev-vdW-DF2": {"depth_Å": -1.57, "height_over_the_clean_face's_outermost_atoms_Å": 1.32, "nearest_neighbours_Å": {"Al": [1.95, 1.95]}, "nearest_other_guest_Å": 2.83, "bader_charge_e": -0.9, "largest_move_of_a_film_atom_Å": 0.42, "strain_energy_of_the_film_without_its_guests_on_the_structures_mesh_eV": 0.83, "wavenumbers_cm-1": "103 168 335", "it_and_its_neighbours_Å": "F 0.00 0.00 1.32; Al 0.19 -1.44 0.01; Al -0.82 1.30 0.11; F 3.30 2.82 2.12; F 1.40 -3.13 1.46; F -0.88 2.69 1.35"}}, "shallow": {"energy_over_that_on_the_face_eV": {"rev-vdW-DF2": 4.46, "RPBE": 4.45, "BEEF-vdW": 4.36, "r²SCAN+rVV10": 4.67, "range": "0.31 eV, 7% of their mean size", "signs": "agree"}, "in_rev-vdW-DF2": {"depth_Å": 1.51, "height_over_the_clean_face's_outermost_atoms_Å": -1.23, "nearest_neighbours_Å": {"Al": [1.9, 1.95], "Rh": [2.17, 2.19]}, "nearest_other_guest_Å": 4.52, "bader_charge_e": -0.94, "largest_move_of_a_film_atom_Å": 1.06, "strain_energy_of_the_film_without_its_guests_on_the_structures_mesh_eV": 3.06, "wavenumbers_cm-1": "244 287 355", "it_and_its_neighbours_Å": "F 0.00 0.00 -1.23; Al -0.99 1.31 -2.20; Al 0.06 -1.67 -2.23; Rh 1.72 0.56 -2.43; Rh -0.70 -0.24 0.84; F -3.15 3.12 1.62; F 3.34 -2.75 1.51; F 1.62 2.96 1.78"}}, "deep": {"energy_over_that_on_the_face_eV": {"rev-vdW-DF2": 4.28, "RPBE": 4.18, "BEEF-vdW": 4.18, "r²SCAN+rVV10": 4.62, "range": "0.44 eV, 10% of their mean size", "signs": "agree"}, "in_rev-vdW-DF2": {"depth_Å": 3.51, "height_over_the_clean_face's_outermost_atoms_Å": -3.5, "nearest_neighbours_Å": {"Al": [1.85, 1.86], "Rh": [2.2]}, "nearest_other_guest_Å": 5.73, "bader_charge_e": -0.97, "largest_move_of_a_film_atom_Å": 0.94, "strain_energy_of_the_film_without_its_guests_on_the_structures_mesh_eV": 3.52, "wavenumbers_cm-1": "223 367 375", "it_and_its_neighbours_Å": "F 0.00 0.00 -3.50; Al -0.32 1.61 -4.37; Al 0.76 -1.46 -4.37; Rh 0.39 0.11 -1.34; F -4.14 -0.25 2.26; F 0.33 2.18 1.79; F 1.17 -1.10 2.10"}}}, "barriers": {"rates": "By transition-state theory for one atom, at kT/h over the highest in free energy of the top and the two states, with no tunnelling or count of equivalent paths. Only that atom vibrates, harmonically and as in rev-vdW-DF2, with modes under 50 cm⁻¹ raised to that. At a top it has the two modes across its own motion.", "°C": [200, 300, 400], "from the face to the shallow state": {"route": "PET-MAD's route has 2 saddles, of which DFT tried the highest 1. DFT tried the tops of 3 routes.", "inward": {"barrier_eV": {"rev-vdW-DF2": 4.53, "RPBE": 4.54, "BEEF-vdW": 4.47, "r²SCAN+rVV10": 4.8, "range": "0.33 eV, 7% of their mean size"}, "rev-vdW-DF2_zero_point_change_to_the_top_eV": 0.0, "rev-vdW-DF2_prefactor_at_300_°C_per_s": "1.9e+12", "log10_rate_constant_per_s": {"rev-vdW-DF2": [-35.9, -27.5, -21.6], "RPBE": [-36.1, -27.7, -21.7], "BEEF-vdW": [-35.4, -27.1, -21.2], "r²SCAN+rVV10": [-38.9, -29.9, -23.7], "range": [3.5, 2.8, 2.5]}}, "outward": {"barrier_eV": {"rev-vdW-DF2": 0.07, "RPBE": 0.09, "BEEF-vdW": 0.11, "r²SCAN+rVV10": 0.13, "range": "0.06 eV, of values near zero"}, "rev-vdW-DF2_zero_point_change_to_the_top_eV": -0.02, "rev-vdW-DF2_prefactor_at_300_°C_per_s": "6.0e+12", "log10_rate_constant_per_s": {"rev-vdW-DF2": [12.2, 12.3, 12.4], "RPBE": [11.9, 12.1, 12.2], "BEEF-vdW": [11.8, 12.0, 12.1], "r²SCAN+rVV10": [11.6, 11.8, 12.0], "range": [0.6, 0.5, 0.4]}}, "top_in_rev-vdW-DF2": {"depth_Å": 1.06, "height_over_the_clean_face's_outermost_atoms_Å": -1.04, "nearest_neighbours_Å": {"Al": [1.96, 2.17, 2.26], "Rh": [2.11, 2.19]}, "nearest_other_guest_Å": 4.39, "bader_charge_e": -0.95, "largest_move_of_a_film_atom_Å": 1.02, "strain_energy_of_the_film_without_its_guests_on_the_structures_mesh_eV": 2.96, "wavenumbers_cm-1": "225 406", "it_and_its_neighbours_Å": "F 0.00 0.00 -1.04; Al -0.31 -1.55 -2.20; Rh 1.38 0.68 -2.49; Al -1.31 1.35 -2.13; Rh -1.41 -0.17 0.61; Al 1.73 -0.84 0.14; F -3.50 3.19 1.60; F 2.87 -2.69 1.53; F 1.20 3.10 1.82"}, "minima_on_its_two_sides_in_rev-vdW-DF2": {"outer": {"is": "with a further guest on another site", "depth_Å": -1.56, "eV_against_the_top_on_the_structures_mesh": -4.53}, "inner": {"is": "shallow", "depth_Å": 1.51, "eV_against_the_top_on_the_structures_mesh": -0.07}}}, "from the shallow state to the deep state": {"route": "PET-MAD's route has 6 saddles, of which DFT tried the highest 4. DFT tried the tops of 2 routes.", "inward": {"barrier_eV": {"rev-vdW-DF2": 0.49, "RPBE": 0.56, "BEEF-vdW": 0.53, "r²SCAN+rVV10": 0.47, "range": "0.09 eV, 18% of their mean size"}, "rev-vdW-DF2_zero_point_change_to_the_top_eV": 0.0, "rev-vdW-DF2_prefactor_at_300_°C_per_s": "4.4e+12", "log10_rate_constant_per_s": {"rev-vdW-DF2": [7.5, 8.4, 9.0], "RPBE": [6.7, 7.8, 8.5], "BEEF-vdW": [7.0, 8.0, 8.7], "r²SCAN+rVV10": [7.7, 8.6, 9.2], "range": [1.0, 0.8, 0.7]}}, "outward": {"barrier_eV": {"rev-vdW-DF2": 0.67, "RPBE": 0.83, "BEEF-vdW": 0.72, "r²SCAN+rVV10": 0.52, "range": "0.31 eV, 45% of their mean size"}, "rev-vdW-DF2_zero_point_change_to_the_top_eV": -0.01, "rev-vdW-DF2_prefactor_at_300_°C_per_s": "5.0e+12", "log10_rate_constant_per_s": {"rev-vdW-DF2": [5.6, 6.9, 7.8], "RPBE": [3.9, 5.4, 6.5], "BEEF-vdW": [5.1, 6.5, 7.4], "r²SCAN+rVV10": [7.3, 8.3, 8.9], "range": [3.4, 2.9, 2.4]}}, "top_in_rev-vdW-DF2": {"depth_Å": 2.22, "height_over_the_clean_face's_outermost_atoms_Å": -2.2, "nearest_neighbours_Å": {"Al": [1.78, 1.79]}, "nearest_other_guest_Å": 5.31, "bader_charge_e": -0.99, "largest_move_of_a_film_atom_Å": 0.5, "strain_energy_of_the_film_without_its_guests_on_the_structures_mesh_eV": 3.09, "wavenumbers_cm-1": "295 512", "it_and_its_neighbours_Å": "F 0.00 0.00 -2.20; Al 0.72 -1.63 -2.06; Al -0.46 1.72 -2.11; F -3.87 2.78 1.81; F 3.87 -2.35 1.61; F 1.55 3.55 1.43"}, "minima_on_its_two_sides_in_rev-vdW-DF2": {"outer": {"is": "with a further guest on another site", "depth_Å": 1.61, "eV_against_the_top_on_the_structures_mesh": -0.56}, "inner": {"is": "with a further guest on another site", "depth_Å": 2.48, "eV_against_the_top_on_the_structures_mesh": -0.08}}}}, "doubts": ["Some of these results are doubtful; see the notes after them."], "notes_on_the_results": {"doubts": ["The shallow state isn't the lowest that was found. A structure with a further guest on another site lies 0.06 eV lower, in rev-vdW-DF2 on the structures' mesh, and such structures weren't sought for themselves.", "The deep state isn't the lowest that was found. A structure with one of the film's atoms moved by over 1.5 Å lies 1.13 eV lower, in rev-vdW-DF2 on the structures' mesh, and such structures weren't sought for themselves.", "The top before the shallow state isn't on PET-MAD's lowest route, which gave none in DFT, so it may be too high. The search hadn't ended after 119 DFT calculations.", "The top before the shallow state may be too high, as another route couldn't be settled in DFT. The search hadn't ended after 170 DFT calculations.", "The top before the deep state isn't on PET-MAD's lowest route, which gave none in DFT, so it may be too high. The search hadn't ended after 170 DFT calculations.", "The top before the deep state has a minimum on its outer side that lies 0.06 eV under that side's state, so the barrier from there is that much higher."]}, "run_times": ["rev-vdW-DF2 single points on a crystal at several volumes in VASP (2 atoms): 419 s on 16 vCPUs (AMD EPYC).", "RPBE single points on a crystal at several volumes in VASP (2 atoms): 27 s on 16 vCPUs (AMD EPYC).", "BEEF-vdW single points on a crystal at several volumes in VASP (2 atoms): 402 s on 16 vCPUs (AMD EPYC).", "r²SCAN+rVV10 single points on a crystal at several volumes in VASP (2 atoms): 111 s on 16 vCPUs (AMD EPYC).", "a search with the learned potential PET-MAD, 9 runs (72 to 76 atoms): 15 to 2,670 s each on 16 vCPUs (AMD EPYC, Intel Xeon).", "rev-vdW-DF2 relaxation of a slab in VASP, with the learned potential PET-MAD choosing the steps, 29 runs (72 to 76 atoms): 581 to 7,816 s each on 16 vCPUs (AMD EPYC, Intel Xeon).", "rev-vdW-DF2 single point on a slab in VASP, with Bader's charges by critic2, 10 runs (72 to 76 atoms): 408 to 906 s each on 16 vCPUs (AMD EPYC, Intel Xeon).", "RPBE, BEEF-vdW and r²SCAN+rVV10 single points on a slab in VASP, 6 runs (72 to 76 atoms): 2,609 to 4,220 s each on 16 vCPUs (AMD EPYC, Intel Xeon).", "rev-vdW-DF2 test for spin in VASP (72 atoms): 9,857 s on 16 vCPUs (AMD EPYC).", "rev-vdW-DF2 test for spin, force constants of a guest, and single point without it in VASP, 5 runs (76 atoms): 2,581 to 4,186 s each on 16 vCPUs (AMD EPYC).", "rev-vdW-DF2 search for a saddle in VASP, with the learned potential PET-MAD choosing the steps, 9 runs (76 atoms): 2,418 to 5,497 s each on 16 vCPUs (AMD EPYC, Intel Xeon).", "rev-vdW-DF2 band between two minima in VASP, with the learned potential PET-MAD choosing the steps, 5 runs (76 atoms): 14,638 to 29,275 s each on 32 vCPUs (AMD EPYC, Intel Xeon).", "rev-vdW-DF2 relaxations from a saddle's two sides in VASP, with the learned potential PET-MAD choosing the steps, 4 runs (76 atoms): 3,424 to 10,320 s each on 16 vCPUs (AMD EPYC, Intel Xeon).", "rev-vdW-DF2 relaxation of a molecule, and its single points in four functionals, in VASP, 2 runs (2 atoms): 132 to 278 s each on 16 vCPUs (AMD EPYC, Intel Xeon)."]}